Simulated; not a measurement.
{"formula": "SrMgIn2", "space_group": "Cmcm", "property": "plasma frequency and Fermi velocity", "method": {"name": "r²SCAN", "program": "The DFT code and BoltzTraP2 26.3.1", "known_error": "In our tests on 28 metals, its plasma frequencies missed the measured ones by 13% in the median and were mostly too high, most of all in the magnets Fe and FeSn, at 1.7 and 2.6 times the measured."}, "notes": ["BoltzTraP2 interpolated the bands from 428 irreducible k-points. The sums over the Fermi surface are at 300 K, without spin–orbit coupling. The plasma frequency is Drude's, unscreened. All electrons are taken to have one mean free path λ, which isn't calculated. Correlations that make electrons heavier are left out."], "values": {"plasma_frequency_eV": 3.94, "rms_fermi_velocity_1e5_m_per_s": 6.42, "resistivity_times_mean_free_path_1e-16_ohm_m2": 21.1, "lowest_plasma_frequency_eV": 3.56, "highest_plasma_frequency_eV": 4.37, "resistivity_times_mean_free_path_along_best_axis_1e-16_ohm_m2": 17.8, "resistivity_times_mean_free_path_along_worst_axis_1e-16_ohm_m2": 25.6}, "structure": {"cell": {"a": 5.063, "b": 11.961, "c": 7.47}, "sites": [["Sr", "4c", 0, 0.0899, 0.25], ["Mg", "4c", 0, 0.7943, 0.25], ["In", "8f", 0, 0.3785, 0.0535]], "relaxed_in": "r²SCAN", "starting_structure": "a calculated one from the Alexandria database"}, "ground_state": {"method": "r²SCAN", "program": "dft", "energy_above_hull_meV_per_atom": 53, "magnetic_order": "none"}, "notes_on_the_results": {"notes": ["The plasma frequency is 4.37 eV along b, 3.85 along a and 3.56 along c, with a root mean square of 3.94. On their own k-mesh, these sums have 0.41 states per eV and atom at the Fermi level.", "The resistivity times λ is 17.8 × 10⁻¹⁶ Ω m² along b, 21.2 along a and 25.6 along c, with a harmonic mean of 21.1.", "The remaining notes are on the crystal's structure and ground state.", "Another structure of this formula, one from Alexandria in space group Pnma, lies 27 meV per atom below the crystal."]}, "run_times": {"this_property": ["r²SCAN single point with band energies (8 atoms, 192 k-points, bands at 70 k-points): 30 s on 4 vCPUs (Intel Xeon).", "r²SCAN single point with band energies, 4 runs (8 atoms, 192 k-points): from 7 s (bands at 172 k-points) to 12 s (bands at 320 k-points) on 16 vCPUs (AMD EPYC), summing to 38 s.", "BoltzTraP2, band interpolation and Boltzmann transport, 3 runs (8 atoms, 5 bands): from 5 s (70 irreducible k-points) to 6 s (428 irreducible k-points) on 4 vCPUs (AMD EPYC), summing to 17 s.", "Together these used 13 vCPU-minutes."]}}